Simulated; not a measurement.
{"formula": "Cm2Tl3Pb3", "space_group": "Pmmm", "property": "magnetic ground state among collinear orders", "method": {"name": "r²SCAN", "program": "dft", "known_error": "On compounds of Ce, Yb and the actinides in our tests, it told rightly whether a magnet has a net moment or is an antiferromagnet in 29 of 41, and gave moments to 30 of 43 that have no magnetic order."}, "notes": ["The moments are spins alone, and a site's is that within a sphere whose radius is about 0.4 of its atom's shortest bond.", "A label such as Pb1 counts that element's sites, in the structure's order.", "The values with spin–orbit coupling rest on a further run, with no atom moved and the spins started along c. All the others leave it out.", "Nearly all the compounds of Cm from which the hull is built are copies of like elements' compounds, so a missing competing phase is likelier than usual.", "r²SCAN can choose the wrong magnetic order in a metal."], "caution": "Some of these results are doubtful; see the notes after them.", "values": {"magnetic_order": "antiferromagnetic", "kind_of_order_is_decided_in_this_method": true, "net_moment_μB_per_formula_unit": 0.0, "site_moments_μB": {"Cm": [7.05, -7.05], "Pb1": [0.04, -0.04]}, "with_spin_orbit": {"sizes_of_spin_moments_μB": {"Cm": 6.89}}, "without_it_on_the_same_k_points": {"sizes_of_spin_moments_μB": {"Cm": 7.06}}, "list_of_orders": [{"order": "the ground state's order (spins opposed in none of the Cm–Cm pairs at 4.77 Å, all at 4.82 Å, none at 4.85 Å and none at 4.96 Å)", "energy_meV_per_magnetic_atom": -52}, {"order": "spins opposed in none of the Cm–Cm pairs at 4.77 Å, none at 4.82 Å, all at 4.85 Å and all at 4.96 Å", "energy_meV_per_magnetic_atom": -47}, {"order": "spins opposed in all of the Cm–Cm pairs at 4.77 Å, none at 4.82 Å, none at 4.85 Å and none at 4.96 Å", "energy_meV_per_magnetic_atom": -43}, {"order": "spins opposed in all of the Cm–Cm pairs at 4.77 Å, none at 4.82 Å, all at 4.85 Å and none at 4.96 Å", "energy_meV_per_magnetic_atom": -38}, {"order": "parallel spins", "energy_meV_per_magnetic_atom": 0}]}, "structure": {"cell": {"a": 4.84, "b": 4.812, "c": 9.679}, "sites": [["Cm", "2q", 0, 0, 0.2529], ["Tl", "1b", 0.5, 0, 0], ["Tl", "1d", 0.5, 0, 0.5], ["Tl", "1e", 0, 0.5, 0], ["Pb", "1g", 0, 0.5, 0.5], ["Pb", "2t", 0.5, 0.5, 0.2478]], "relaxed_in": "r²SCAN", "starting_structure": "a calculated one, made by putting other elements into a structure from the Materials Project or the Crystallography Open Database, with its cell estimated from like compounds, by learned potentials and a fit to DFT's volumes"}, "ground_state": {"method": "r²SCAN", "program": "dft", "energy_above_hull_meV_per_atom": 0}, "notes_on_the_results": {"notes": ["By their coarse meshes of k-points, the list's energies can be several meV off.", "Spins are parallel out to 4.81 Å, and opposed in all of the Cm–Cm pairs at 4.84 Å and in none at 4.90 Å. The spins form alternating (100) layers, 4.8 Å apart.", "This is the lowest state found from 16 collinear starts. The list's distances and energies, per Cm, are from rougher runs with fewer k-points, on the structure to which parallel spins first relaxed. With the two compared states relaxed and with the full k-points, this state lies 48 meV per Cm below parallel spins. The list leaves out further states, from −38 up."]}}